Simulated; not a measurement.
{"formula": "CrB6H16", "space_group": "P-1", "property": "magnetic ground state among collinear orders", "method": {"name": "r²SCAN+rVV10", "program": "dft", "known_error": "On insulators without a U in our tests, it told rightly whether a magnet has a net moment or is an antiferromagnet in 124 of 135, missed measured ordered moments by 0.4 μB on average, and gave an order to 9 of 22 that really have none. Its competing phases and elements may have used any of our builds. Put on one zero, their energies agreed within 0.13 meV per atom in nine of ten, but about one magnetic run in fifty ended in another state."}, "notes": ["The moments are spins alone, and a site's is that within a sphere whose radius is about 0.4 of its atom's shortest bond.", "Without a U, the gap in r²SCAN+rVV10 of a compound with moments on an open d shell can be several times too narrow."], "caution": "Some of these results are doubtful; see the notes after them.", "structure": {"cell": {"a": 4.301, "b": 5.537, "c": 8.679, "alpha": 103.4, "beta": 93.01, "gamma": 111.3}, "sites": [["Cr", "1a", 0, 0, 0], ["B", "2i", 0.1079, 0.8234, 0.6235], ["B", "2i", 0.2733, 0.7943, 0.8112], ["B", "2i", 0.3224, 0.1126, 0.7932], ["H", "2i", 0.078, 0.7007, 0.9036], ["H", "2i", 0.124, 0.6082, 0.6859], ["H", "2i", 0.1923, 0.2513, 0.4047], ["H", "2i", 0.1507, 0.2232, 0.872], ["H", "2i", 0.2003, 0.1072, 0.6565], ["H", "2i", 0.2579, 0.7937, 0.5133], ["H", "2i", 0.3913, 0.7322, 0.1872], ["H", "2i", 0.5324, 0.7627, 0.8387]], "relaxed_in": "r²SCAN+rVV10", "starting_structure": "a measured one from the Crystallography Open Database"}, "values": {"magnetic_order": "ferromagnetic", "kind_of_order_is_decided_in_this_method": false, "net_moment_μB_per_formula_unit": 4.0, "magnetisation_T": 0.25, "site_moments_μB": {"Cr": 2.77}, "list_of_orders": [{"order": "spins opposed in none of the Cr–Cr pairs at 4.30 Å, none at 5.54 Å and all at 8.68 Å", "energy_meV_per_magnetic_atom": -0.1}, {"order": "parallel spins", "energy_meV_per_magnetic_atom": 0}, {"order": "spins opposed in none of the Cr–Cr pairs at 4.30 Å, all at 5.54 Å and all at 8.68 Å", "energy_meV_per_magnetic_atom": 0.0}, {"order": "spins opposed in none of the Cr–Cr pairs at 4.30 Å, all at 5.54 Å and none at 8.68 Å", "energy_meV_per_magnetic_atom": 0.1}, {"order": "spins opposed in all of the Cr–Cr pairs at 4.30 Å, all at 5.54 Å and none at 8.68 Å", "energy_meV_per_magnetic_atom": 3.7}]}, "ground_state": {"method": "r²SCAN+rVV10", "program": "dft", "energy_above_hull_meV_per_atom": 37}, "notes_on_the_results": {"notes": ["By their coarse meshes of k-points, the list's energies can be several meV off.", "Its volume ends 7% smaller than in the measured structure from which it began. The calculation leaves out thermal and zero-point expansion.", "The magnetic order is undecided, since the lowest states are too close to rank with confidence. One of them has opposed spins and no net moment, and the values are for another.", "No state is clearly lower than this one, of those found from ten collinear starts. The list's distances and energies, per Cr, are from rougher runs with fewer k-points, on the structure relaxed from parallel spins. With the full k-points, and relaxed only where that promised a gain, the best other state lies 0.1 meV per Cr lower. That is so slight that parallel spins are shown by convention. In the rougher runs, an opposed order at +0.1 meV per Cr has a gap in r²SCAN+rVV10 that is 0.16 eV wider than parallel spins'. The list leaves out further states, from +1.8 up."]}}